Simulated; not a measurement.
{"formula": "Pa(PO4)F2", "space_group": "Pmmn", "property": "band gap", "method": {"name": "HSE06, without phonons or spin–orbit coupling, but for the values that name the coupling", "program": "dft", "known_error": "In our three tests on gaps that end in an empty f level, HSE06 without spin–orbit coupling lay 0 to 1.1 eV above the measured optical gap."}, "notes": ["The change that spin–orbit coupling makes to the gap is from HSE06 made self-consistent with it.", "The remaining notes are on the crystal's structure and ground state.", "Few compounds of Pa have been made, so a missing competing phase is likelier than usual."], "structure": {"origin_choice": 2, "cell": {"a": 5.679, "b": 6.871, "c": 7.076}, "sites": [["Pa", "2a", 0.25, 0.25, 0.2501], ["P", "2b", 0.25, 0.75, 0.0894], ["O", "4e", 0.25, 0.5673, 0.2123], ["O", "4f", 0.529, 0.25, 0.0366], ["F", "4f", -0.0006, 0.25, 0.4572]], "relaxed_in": "r²SCAN+rVV10", "starting_structure": "a calculated one from the Alexandria database"}, "values": {"band_gap_eV": 5.21, "gap_type": "direct", "valence_top_at": "Γ", "conduction_bottom_at": "Γ", "least_direct_gap_eV": 5.21, "band_gap_with_spin_orbit_eV": 5.11, "least_direct_gap_with_spin_orbit_eV": 5.11}, "ground_state": {"method": "r²SCAN+rVV10", "program": "dft", "energy_above_hull_meV_per_atom": 0, "band_gap_eV": 3.58, "band_gap_with_spin_orbit_eV": 3.48, "magnetic_order": "none"}, "run_times": {"this_property": ["HSE06 single point with band energies, 2 runs (16 atoms): 24 s (3×3×3 k-mesh, bands at 1 k-point) and 60 s (24 k-points, bands at 5 k-points) on 16 vCPUs (AMD EPYC).", "HSE06+SOC single point with band energies (16 atoms, 3×3×3 k-mesh, bands at 1 k-point): 5.0 min on 16 vCPUs (Intel Xeon).", "Together these used 1.7 vCPU-hours."]}}